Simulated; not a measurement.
{"formula": "Mg2Ga", "space_group": "P-62c", "property": "electric field gradients and quadrupole couplings", "method": {"name": "r²SCAN", "program": "dft", "known_error": "In our tests on 74 crystals, 83 quadrupole couplings of various elements lay typically 10% from the measured ones, and within 25% four times in five, though small ones can be far off."}, "notes": ["The gradients are for atoms at rest. Vzz is the tensor's principal value of largest size. A coupling is the size of eQVzz/h, for the isotope's tabulated quadrupole moment Q (Stone, IAEA, INDC(NDS)-0833, 2021). A site's number counts its element's sites in the structure's order."], "caution": "Some of these results are doubtful; see the notes after them.", "structure": {"cell": {"a": 7.718, "c": 6.869}, "sites": [["Mg", "6g", 0.2777, 0, 0], ["Mg", "6h", 0.0219, 0.6269, 0.25], ["Ga", "2b", 0, 0, 0.25], ["Ga", "4f", "1/3", "2/3", 0.5347]], "relaxed_in": "r²SCAN", "starting_structure": "a measured one from the Crystallography Open Database"}, "values": {"sites": {"Mg1": {"Vzz_1e21_V_per_m2": 0.59, "asymmetry": 0.39, "isotope": "25Mg", "quadrupole_coupling_size_MHz": 2.83, "highest_NQR_line_MHz": 0.827}, "Mg2": {"Vzz_1e21_V_per_m2": -0.21, "asymmetry": 0.67, "isotope": "25Mg", "quadrupole_coupling_size_MHz": 1.01, "highest_NQR_line_MHz": 0.282}, "Ga1": {"Vzz_1e21_V_per_m2": 5.79, "asymmetry": 0.0, "Vzz_axis": "along c", "isotope": "69Ga", "quadrupole_coupling_size_MHz": 23.9, "highest_NQR_line_MHz": 12.0}, "Ga2": {"Vzz_1e21_V_per_m2": 6.33, "asymmetry": 0.0, "Vzz_axis": "along c (towards a neighbouring Ga)", "isotope": "69Ga", "quadrupole_coupling_size_MHz": 26.2, "highest_NQR_line_MHz": 13.1}}}, "ground_state": {"method": "r²SCAN", "program": "dft", "energy_above_hull_meV_per_atom": 0, "magnetic_order": "none"}, "notes_on_the_results": {"notes": ["At Ga1, a coarser mesh of k-points changes the gradient by 5%.", "By Löwdin's projections, Ga1's p orbital along the axis of Vzz holds 0.99 electrons, and the two across it 1.37 each on average; Ga2's p orbital along the axis of Vzz holds 0.94 electrons, and the two across it 1.30 each on average. These counts move charge from anions to cations, so they compare only between sites with like neighbours, and to about 0.03 electron. In our tests such counts followed large changes of a gradient, but not always those of about 10%.", "At Mg1 and Mg2, a coarser mesh of k-points may change the gradient by up to a quarter, or by 0.04 × 10²¹ V/m² where it is small."]}, "run_times": {"this_property": ["r²SCAN single point with electric field gradients, 2 runs (18 atoms): 14 s (7×7×7 k-mesh) and 23 s (810 k-points) on 16 vCPUs (AMD EPYC).", "r²SCAN single point (18 atoms, 392 k-points): 12 s on 16 vCPUs (AMD EPYC).", "Together these used 13 vCPU-minutes."]}}